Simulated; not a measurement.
{"formula": "B2H6", "space_group": "P2_1/c", "property": "band gap", "method": {"name": "HSE06, without phonons or spin–orbit coupling, but for the values that name the coupling", "program": "dft", "known_error": "In our tests on crystals of molecules or rare-gas atoms, HSE06's gap was 2 to 4.6 eV narrower than our G₀W₀'s and 3.8 narrower than one measured band gap, though 0.3 above one edge of absorption."}, "notes": ["HSE06's band edges were sought on its k-mesh, at points where the ground state's bands lie at or near their edges, and where its own levels pointed to a narrower gap. So a place that symmetry doesn't fix is usually taken from those bands, and is only rough.", "Coordinates of k are in the reciprocal axes of the conventional cell."], "values": {"band_gap_eV": 6.8, "gap_type": "indirect", "valence_top_at": "near k = (0.09, 0.03, −0.29)", "conduction_bottom_at": "near k = (0.26, 0, −0.11)", "least_direct_gap_eV": 6.93, "least_direct_gap_at": "near k = (0.15, 0, −0.14)", "band_gap_with_spin_orbit_eV": 6.8}, "structure": {"cell": {"a": 4.222, "b": 6.114, "c": 6.011, "beta": 115.87}, "sites": [["B", "4e", 0.1469, 0.0437, 0.1471], ["H", "4e", 0.0992, 0.5077, 0.821], ["H", "4e", 0.143, 0.6322, 0.5202], ["H", "4e", 0.3907, 0.1544, 0.1693]], "relaxed_in": "r²SCAN+rVV10", "starting_structure": "a measured one from the Crystallography Open Database"}, "ground_state": {"method": "r²SCAN+rVV10", "program": "dft", "energy_above_hull_meV_per_atom": 14, "band_gap_eV": 5.75, "magnetic_order": "none"}, "notes_on_the_results": {"notes": ["Spin–orbit coupling doesn't change the gap in r²SCAN on this structure, and so is taken not to change HSE06's.", "The remaining notes are on the crystal's structure and ground state.", "Its volume ends 12% smaller than in the measured structure from which it began. The calculation leaves out thermal and zero-point expansion."]}, "run_times": {"this_property": ["HSE06 single point with band energies (16 atoms, 45 k-points, bands at 10 k-points): 8 s on 16 vCPUs (AMD EPYC).", "r²SCAN single point, 2 runs (16 atoms): 5 s (72 k-points) and 10 s (264 k-points) on 4 vCPUs (AMD EPYC).", "r²SCAN single point with band energies (16 atoms, 72 k-points, bands at 136 k-points): 5 s on 16 vCPUs (AMD EPYC).", "r²SCAN single point with band energies, 2 runs (16 atoms, 72 k-points): 6 s (bands at 41 k-points) and 7 s (bands at 25 k-points) on 4 vCPUs (AMD EPYC).", "r²SCAN+SOC single point with band energies (16 atoms, 72 k-points, with a search for the band edges over many further k-points): 5 s on 16 vCPUs (AMD EPYC).", "Together these used 6.7 vCPU-minutes.", "Of these, the runs added for a study of the band edges with spin–orbit coupling (methods run: r²SCAN, r²SCAN+SOC) used 4.5 vCPU-minutes.", "A calculation may also rest on runs that weren't added for it."]}}